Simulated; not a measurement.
{"formula": "Mn3Pt12Sn", "space_group": "P4/mmm", "property": "electric field gradients and quadrupole couplings", "method": {"name": "r²SCAN", "program": "dft", "known_error": "These runs use the DFT code's usual PAW data, as the ground state did."}, "notes": ["The gradients are for atoms at rest. Vzz is the tensor's principal value of largest size. A coupling is the size of eQVzz/h, for the isotope's tabulated quadrupole moment Q (Stone, IAEA, INDC(NDS)-0833, 2021). A site's number counts its element's sites in the structure's order.", "Spin–orbit coupling is left out, which can move the gradients at and beside Pt and Sn. In our tests it moved some heavy elements' by next to nothing, and Bi's in Bi₂Se₃ by over half.", "The gradients are those of the magnetic state, whose order, uneven filling of the orbitals or slight distortion can give a site a gradient or an asymmetry that the structure's symmetry forbids. Where it makes a site's atoms differ, the largest is given. An NQR line leaves out the hyperfine field of that order, which would split it.", "The remaining notes are on the crystal's structure and ground state.", "r²SCAN can give a metal moments that are too large, or that the real one lacks, and can choose the wrong order."], "caution": "Some of these results are doubtful; see the notes after them.", "values": {"sites": {"Mn1": {"Vzz_1e21_V_per_m2": 0.0}, "Mn2": {"Vzz_1e21_V_per_m2": -0.16, "asymmetry": 0.0, "isotope": "55Mn", "quadrupole_coupling_size_MHz": 1.3, "highest_NQR_line_MHz": 0.391}, "Pt1": {"Vzz_1e21_V_per_m2": -1.87, "asymmetry": 0.0, "Vzz_axis": "along c"}, "Pt2": {"Vzz_1e21_V_per_m2": -14.7, "asymmetry": 0.0, "Vzz_axis": "along c"}, "Pt3": {"Vzz_1e21_V_per_m2": -3.48, "asymmetry": 0.0, "Vzz_axis": "along c"}, "Pt4": {"Vzz_1e21_V_per_m2": -2.96, "asymmetry": 0.19, "Vzz_axis": "at right angles to c"}, "Pt5": {"Vzz_1e21_V_per_m2": -9.71, "asymmetry": 0.25, "Vzz_axis": "at right angles to c"}, "Sn": {"Vzz_1e21_V_per_m2": 1.91, "asymmetry": 0.0}}}, "structure": {"cell": {"a": 3.943, "c": 15.742}, "sites": [["Mn", "1a", 0, 0, 0], ["Mn", "2g", 0, 0, 0.2454], ["Pt", "1c", 0.5, 0.5, 0], ["Pt", "1d", 0.5, 0.5, 0.5], ["Pt", "2h", 0.5, 0.5, 0.2462], ["Pt", "4i", 0, 0.5, 0.1228], ["Pt", "4i", 0, 0.5, 0.3688], ["Sn", "1b", 0, 0, 0.5]], "relaxed_in": "r²SCAN", "starting_structure": "a calculated one from the Alexandria database"}, "ground_state": {"method": "r²SCAN", "program": "dft", "energy_above_hull_meV_per_atom": 6, "magnetic_order": "ferromagnetic"}, "notes_on_the_results": {"notes": ["At Pt4, a coarser mesh of k-points changes the gradient by 6%.", "By Löwdin's projections in the DFT code, Pt2's d orbitals hold 9.07 electrons, and dxy + dx²−y² − (dxz + dyz)/2 − dz² is +0.01, with z along the axis of Vzz; Pt3's d orbitals hold 9.00 electrons, and dxy + dx²−y² − (dxz + dyz)/2 − dz² is +0.10, with z along the axis of Vzz; Pt5's d orbitals hold 9.03 electrons, and dxy + dx²−y² − (dxz + dyz)/2 − dz² is +0.06, with z along the axis of Vzz. These counts move charge from anions to cations, so they compare only between sites with like neighbours, and to about 0.03 electron. A positive imbalance makes Vzz more positive, but uneven p orbitals, which aren't counted, often outweigh it.", "At Mn1, Vzz is under 0.005 in size, and is counted as zero.", "The gradient at Pt1, Pt2, Pt3, Pt4 and Pt5 is what is left of large parts that cancel.", "At Mn2 and Sn, a coarser mesh of k-points may change the gradient by up to a quarter, or by 0.04 × 10²¹ V/m² where it is small.", "We haven't compared a gradient at Pt1, Pt2, Pt3, Pt4 and Pt5 with measurement, so the known error doesn't cover it."]}, "run_times": {"this_property": ["r²SCAN single point with electric field gradients (16 atoms, 768 k-points, spin-polarised): 2.9 min on 16 vCPUs (Intel Xeon).", "r²SCAN single point with electric field gradients on a coarser k-mesh as a check (16 atoms, 392 k-points, spin-polarised): 2.7 min on 4 vCPUs (Intel Xeon).", "r²SCAN single point (16 atoms, 1,152 k-points, spin-polarised): 2.2 min on 16 vCPUs (AMD EPYC).", "Together these used 93 vCPU-minutes."]}}